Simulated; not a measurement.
{"guest": "O", "face": "NiSi(010)", "about": "O on the face and between the atoms under it. That bears on whether it gathers at the face of a growing film of NiSi, or is buried in it. The face was cut from the crystal with a = 5.16, b = 3.36, c = 5.60 Å, with Ni and Si outermost.", "coverage": "3 O atoms in the cell, or 5.2 on each nm². One goes under the face while the others stay on their sites.", "method": "Plane-wave PAW DFT in VASP 6.6.1, with its usual datasets at 450 eV. rev-vdW-DF2 made the structures, from the proposals of the learned potential PET-MAD. RPBE, BEEF-vdW and r²SCAN+rVV10 are single points on those, with all lengths scaled to each one's own lattice. The face is an ideal one, in a small cell with no other defect, and energies are electronic unless they say otherwise. The slab is Ni28Si28, 10.0 Å thick with its lowest 16 atoms held, in a cell of 0.58 nm² by 23.6 Å. Its k-mesh is 3×3 for structures and 5×5 for energies, which are extrapolated from a Gaussian smearing of 0.2 eV, and have a dipole correction. The slab's runs have no spin, and each state was tested for a magnet from one start in rev-vdW-DF2. Against rev-vdW-DF2's, lengths are +1.0% in RPBE, +0.5% in BEEF-vdW, -0.8% in r²SCAN+rVV10. A depth is measured from the surface that a ball of radius 4 Å traces as it rolls over the film's nuclei. An atom is on the face where that is negative, shallow down to 2.15 Å, and deep from there to 4.3 Å.", "search": "PET-MAD relaxed 64 layers on the lone atom's sites, and DFT 2 of them. The layer is the lowest whose atoms all stay apart and on the face. The atom that goes under is PET-MAD's most weakly bound, among those whose removal moves no other by over 0.9 Å, if there are any. PET-MAD relaxed 480 starts of that atom, on the face and under it, and found 62 minima that leave the other atoms on their sites. DFT relaxed the lowest few of each zone, and also started in up to three shallow holes where PET-MAD has no minimum. A zone's state is the lowest that ended there. Any structure in which whole planes of the film had slid was set aside, even if lower, since these values are for the unfaulted film. PET-MAD then tried 96 bands between near minima, and 48 pushes of the atom. A top is the highest saddle that DFT converged on the lowest route that was found between two states, and was followed down on both sides. A route may begin at any site on the face whose depth is less than −0.8 Å, since moves along the face are taken to be easier. A lower state or route may exist, and a hop this near the face needn't have the bulk's barrier. Last, as a test, each buried state with a film atom over 0.6 Å off its clean site was shaken at random, by about 0.08 Å an atom, and relaxed again. One such shake can miss an unstable state.", "known_errors": ["Our check against measurements, mostly quoted ones, had only lone atoms in pure metals, with no halogen and only two on a lattice site. It added the interstitials' zero-point energies. For the deepest H's energy against the enthalpy of solution in the bulk, in 14 cases (H), rev-vdW-DF2 was off by a mean 0.11 eV (24% of their mean size), and by 21% in the changes between them, which met our mark. The first figure is 42% in RPBE, 52% in BEEF-vdW and 23% in r²SCAN+rVV10. For the face's state against the deepest, beside the enthalpy of segregation, in 15 cases (C, S, Si and H), rev-vdW-DF2 was off by a mean 0.29 eV (23% of their mean size), and by 56% in the changes between them, which missed our mark. The first figure is 25% in RPBE, 25% in BEEF-vdW and 30% in r²SCAN+rVV10. Those on a lattice site were off by 0.70 eV (50%) and 0.75 eV (79%), against measurements that we had marked beforehand as weak.", "For the barriers against measured ones, most of which are of diffusion in the bulk and were set beside the inner hop's, in 15 cases (C, H, N and O), rev-vdW-DF2 was off by a mean 0.24 eV (18% of their mean size), and by 34% in the changes between them, which missed our mark. The first figure is 17% in RPBE, 19% in BEEF-vdW and 19% in r²SCAN+rVV10.", "In random samples, the differences between a case's states and tops moved by a mean 0.01 eV (1% of their mean size) and at most 0.10 eV, in 174 cases, with two more k-points each way in rev-vdW-DF2. Lone atoms' formation energies then moved by a mean 0.01 eV (1% of their mean size) and at most 0.14 eV, in 171 cases. The Bader charges' grid wasn't tested.", "Our DFT code, a second code with its own datasets, differed on the energies between states and tops by a mean 0.02 eV (1% of their mean size) and at most 0.14 eV, in 122 cases, and in r²SCAN+rVV10 by a mean 0.02 eV (1% of their mean size) and at most 0.15 eV, in 122 cases. It didn't repeat the formation energies.", "On lattice sites, a larger slab moved those differences in rev-vdW-DF2 by a mean 0.11 eV (13% of their mean size) and at most 0.53 eV, in 18 cases, and the formation energies by a mean 0.09 eV (5% of their mean size) and at most 0.59 eV, in 20 cases.", "Between the atoms, a larger slab moved those differences in rev-vdW-DF2 by a mean 0.08 eV (4% of their mean size) and at most 0.37 eV, in 9 cases, and the formation energies by a mean 0.05 eV (4% of their mean size) and at most 0.20 eV, in 9 cases.", "With three times the starts, on the same potential, 1 of 119 states and 1 of 15 tops were new or over 0.05 eV lower."], "states": {"on the face": {"mean_formation_energy_eV": {"from": "H2O less H2, in the gas", "rev-vdW-DF2": -1.21, "RPBE": -0.86, "BEEF-vdW": -1.16, "r²SCAN+rVV10": -1.35, "range": "0.49 eV, 43% of their mean size", "signs": "agree"}, "in_rev-vdW-DF2": {"depth_Å": -1.13, "height_over_the_clean_face's_outermost_atoms_Å": 0.91, "nearest_neighbours_Å": {"Si": [1.73, 1.74]}, "nearest_other_guest_Å": 2.69, "bader_charge_e": -1.53, "largest_move_of_a_film_atom_Å": 0.4, "strain_energy_of_the_film_without_its_guests_on_the_structures_mesh_eV": 0.87, "wavenumbers_cm-1": "221 432 583", "it_and_its_neighbours_Å": "O 0.00 0.00 0.91; Si 0.14 -1.47 0.01; Si 0.55 1.50 0.23; O -3.23 -3.75 1.22; O 2.07 1.71 1.00"}}, "shallow": {"energy_over_that_on_the_face_eV": {"rev-vdW-DF2": 1.81, "RPBE": 2.01, "BEEF-vdW": 1.9, "r²SCAN+rVV10": 2.01, "range": "0.20 eV, 10% of their mean size", "signs": "agree"}, "in_rev-vdW-DF2": {"depth_Å": 1.23, "height_over_the_clean_face's_outermost_atoms_Å": -0.8, "nearest_neighbours_Å": {"Si": [1.73, 1.83], "Ni": [1.98, 2.15]}, "nearest_other_guest_Å": 2.57, "bader_charge_e": -1.48, "largest_move_of_a_film_atom_Å": 0.93, "strain_energy_of_the_film_without_its_guests_on_the_structures_mesh_eV": 1.89, "wavenumbers_cm-1": "358 399 630", "it_and_its_neighbours_Å": "O 0.00 0.00 -0.80; Si -0.04 -0.25 0.90; Si 1.65 0.46 -1.45; Ni -0.54 1.61 -1.83; Ni -1.70 -0.78 -1.86; O 0.12 1.37 1.37; O -1.70 -0.64 1.08"}}, "deep": {"energy_over_that_on_the_face_eV": {"rev-vdW-DF2": 3.07, "RPBE": 3.18, "BEEF-vdW": 3.17, "r²SCAN+rVV10": 3.29, "range": "0.22 eV, 7% of their mean size", "signs": "agree"}, "in_rev-vdW-DF2": {"depth_Å": 2.88, "height_over_the_clean_face's_outermost_atoms_Å": -3.07, "nearest_neighbours_Å": {"Si": [1.71, 1.9], "Ni": [2.02, 2.14]}, "nearest_other_guest_Å": 5.28, "bader_charge_e": -1.5, "largest_move_of_a_film_atom_Å": 0.82, "strain_energy_of_the_film_without_its_guests_on_the_structures_mesh_eV": 2.18, "wavenumbers_cm-1": "245 369 555", "it_and_its_neighbours_Å": "O 0.00 0.00 -3.07; Si 1.30 1.11 -3.17; Si -1.89 0.14 -3.12; Ni 1.20 -1.61 -3.29; Ni -0.43 0.06 -5.17; O -2.14 -1.71 1.45; O 2.96 4.06 1.18"}}}, "barriers": {"rates": "By transition-state theory for one atom, at kT/h over the highest in free energy of the top and the two states, with no tunnelling or count of equivalent paths. Only that atom vibrates, harmonically and as in rev-vdW-DF2, with modes under 50 cm⁻¹ raised to that. At a top it has the two modes across its own motion.", "°C": [200, 300, 400], "from the face to the shallow state": {"route": "PET-MAD's route has 1 saddle. DFT tried the tops of 2 routes.", "inward": {"barrier_eV": {"rev-vdW-DF2": 2.18, "RPBE": 2.35, "BEEF-vdW": 2.23, "r²SCAN+rVV10": 2.4, "range": "0.22 eV, 10% of their mean size"}, "rev-vdW-DF2_zero_point_change_to_the_top_eV": -0.03, "rev-vdW-DF2_prefactor_at_300_°C_per_s": "7.3e+12", "log10_rate_constant_per_s": {"rev-vdW-DF2": [-10.1, -6.1, -3.3], "RPBE": [-11.9, -7.5, -4.5], "BEEF-vdW": [-10.6, -6.5, -3.6], "r²SCAN+rVV10": [-12.5, -8.0, -4.9], "range": [2.4, 1.9, 1.6]}}, "outward": {"barrier_eV": {"rev-vdW-DF2": 0.37, "RPBE": 0.33, "BEEF-vdW": 0.32, "r²SCAN+rVV10": 0.39, "range": "0.07 eV, 20% of their mean size"}, "rev-vdW-DF2_zero_point_change_to_the_top_eV": -0.04, "rev-vdW-DF2_prefactor_at_300_°C_per_s": "1.0e+13", "log10_rate_constant_per_s": {"rev-vdW-DF2": [9.4, 10.1, 10.5], "RPBE": [9.8, 10.4, 10.8], "BEEF-vdW": [9.9, 10.5, 10.9], "r²SCAN+rVV10": [9.2, 9.9, 10.4], "range": [0.7, 0.6, 0.5]}}, "top_in_rev-vdW-DF2": {"depth_Å": 0.99, "height_over_the_clean_face's_outermost_atoms_Å": -0.49, "nearest_neighbours_Å": {"Si": [1.71], "Ni": [2.1]}, "nearest_other_guest_Å": 2.62, "bader_charge_e": -1.32, "largest_move_of_a_film_atom_Å": 1.22, "strain_energy_of_the_film_without_its_guests_on_the_structures_mesh_eV": 1.98, "wavenumbers_cm-1": "255 558", "it_and_its_neighbours_Å": "O 0.00 0.00 -0.49; Si -0.28 0.24 1.18; Ni -1.59 -0.57 -1.73; O -0.15 1.94 1.31; O -1.94 -0.18 1.28"}, "minima_on_its_two_sides_in_rev-vdW-DF2": {"outer": {"is": "on the face", "depth_Å": -1.0, "eV_against_the_top_on_the_structures_mesh": -2.15}, "inner": {"is": "shallow", "depth_Å": 1.24, "eV_against_the_top_on_the_structures_mesh": -0.37}}}, "from the shallow state to the deep state": {"route": "PET-MAD's route has 10 saddles, of which DFT tried the highest 4.", "inward": {"no_single_barrier_or_rate": "In rev-vdW-DF2 on the structures' mesh, the route passes a minimum 1.75 eV under this state, at a depth of -1.2 Å, from which it has to climb 3.51 eV. That minimum would hold the atom, and the top's height wouldn't give the time that this way takes.", "top_over_this_state_eV": {"rev-vdW-DF2": 1.76, "RPBE": 1.63, "BEEF-vdW": 1.74, "r²SCAN+rVV10": 1.92, "range": "0.29 eV, 16% of their mean size"}}, "outward": {"no_single_barrier_or_rate": "In rev-vdW-DF2 on the structures' mesh, the route passes a minimum 3.01 eV under this state, at a depth of -1.2 Å, from which it has to climb 1.75 eV. That minimum would hold the atom, and the top's height wouldn't give the time that this way takes.", "top_over_this_state_eV": {"rev-vdW-DF2": 0.51, "RPBE": 0.47, "BEEF-vdW": 0.47, "r²SCAN+rVV10": 0.63, "range": "0.16 eV, 31% of their mean size"}}, "top_in_rev-vdW-DF2": {"depth_Å": 0.92, "height_over_the_clean_face's_outermost_atoms_Å": -1.06, "nearest_neighbours_Å": {"Si": [1.72, 1.79], "Ni": [1.93, 2.01]}, "nearest_other_guest_Å": 2.59, "bader_charge_e": -1.5, "largest_move_of_a_film_atom_Å": 1.12, "strain_energy_of_the_film_without_its_guests_on_the_structures_mesh_eV": 3.47, "wavenumbers_cm-1": "406 596", "it_and_its_neighbours_Å": "O 0.00 0.00 -1.06; Si 1.23 -1.15 -1.43; Si -0.96 0.51 0.37; Ni -1.69 -0.06 -1.98; Ni 0.74 1.84 -0.75; O -0.89 -0.95 1.17; O -2.98 -2.53 1.35"}, "minima_on_its_two_sides_in_rev-vdW-DF2": {"outer": {"is": "on the face", "depth_Å": -1.24, "eV_against_the_top_on_the_structures_mesh": -3.51}, "inner": {"is": "with one of the film's atoms moved by over 1.5 Å", "depth_Å": 0.95, "eV_against_the_top_on_the_structures_mesh": -0.85}}}}, "doubts": ["Some of these results are doubtful; see the notes after them."], "notes_on_the_results": {"doubts": ["The shallow state has a whole plane of the film shifted sideways by 0.3 Å, so its energy may depend on the slab's size.", "The shallow state isn't the lowest that was found. A structure with one of the film's atoms moved by over 1.5 Å lies 0.16 eV lower, in rev-vdW-DF2 on the structures' mesh, and such structures weren't sought for themselves.", "The deep state isn't the lowest that was found. A structure with one of the film's atoms moved by over 1.5 Å lies 0.29 eV lower, in rev-vdW-DF2 on the structures' mesh, and such structures weren't sought for themselves.", "The top before the shallow state may be too high, as another route couldn't be settled in DFT. Its proposed saddle didn't converge.", "The top before the deep state has a whole plane of the film shifted sideways by 0.3 Å, so its energy may depend on the slab's size.", "The top before the deep state is mainly a motion of other atoms than the one that goes in, so its prefactors are rough."]}, "run_times": ["rev-vdW-DF2 single points on a crystal at several volumes in VASP (8 atoms): 1,259 s on 16 vCPUs (AMD EPYC).", "RPBE single points on a crystal at several volumes in VASP (8 atoms): 200 s on 16 vCPUs (AMD EPYC).", "BEEF-vdW single points on a crystal at several volumes in VASP (8 atoms): 592 s on 16 vCPUs (AMD EPYC).", "r²SCAN+rVV10 single points on a crystal at several volumes in VASP (8 atoms): 719 s on 16 vCPUs (AMD EPYC).", "a search with the learned potential PET-MAD, 9 runs (56 to 59 atoms): 16 to 3,045 s each on 16 vCPUs (AMD EPYC, Intel Xeon).", "rev-vdW-DF2 relaxation of a slab in VASP, with the learned potential PET-MAD choosing the steps, 21 runs (56 to 59 atoms): 293 to 2,104 s each on 16 vCPUs (AMD EPYC, Intel Xeon).", "rev-vdW-DF2 single point on a slab in VASP, with Bader's charges by critic2, 9 runs (56 to 59 atoms): 396 to 882 s each on 16 vCPUs (AMD EPYC, Intel Xeon).", "RPBE, BEEF-vdW and r²SCAN+rVV10 single points on a slab in VASP, 6 runs (56 to 59 atoms): 1,999 to 4,020 s each on 16 vCPUs (AMD EPYC, Intel Xeon).", "rev-vdW-DF2 test for spin in VASP (56 atoms): 1,442 s on 16 vCPUs (AMD EPYC).", "rev-vdW-DF2 test for spin, force constants of a guest, and single point without it in VASP, 5 runs (59 atoms): 1,630 to 2,320 s each on 16 vCPUs (AMD EPYC, Intel Xeon).", "rev-vdW-DF2 search for a saddle in VASP, with the learned potential PET-MAD choosing the steps, 6 runs (59 atoms): 951 to 1,415 s each on 16 vCPUs (AMD EPYC, Intel Xeon).", "rev-vdW-DF2 relaxations from a saddle's two sides in VASP, with the learned potential PET-MAD choosing the steps, 2 runs (59 atoms): 2,595 to 2,767 s each on 16 vCPUs (AMD EPYC, Intel Xeon).", "rev-vdW-DF2 relaxation of a molecule, and its single points in four functionals, in VASP, 2 runs (2 to 3 atoms): 132 to 209 s each on 16 vCPUs (AMD EPYC)."]}